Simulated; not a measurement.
{"material": "amorphous SiO₂/largely crystalline HfO₂ with an oxide layer of 75% Sc and 25% Y", "family": "dipole layers between amorphous silica and largely crystalline hafnia", "design": {"dopant": "Y", "codopant": "Sc", "share": 75}, "added_cations_1e14_per_cm2": {"Sc": 5.44, "Y": 1.81}, "method": "Learned potentials made this structure. NEP89 quenched the two films, and PET-MAD relaxed them, and then, with every mass set to 25 u, melted the middle of the stack at 5000 K, held it at 3200 K for 4.5 ps, cooled it to 1400 K in 9 ps and then to 100 K, and relaxed it. r²SCAN at 500 eV (PAW, Γ point, dipole correction) then relaxed it for up to 12 steps, towards 0.12 eV/Å. Atoms tagged 0 stayed where the potentials put them, and those tagged 2 moved as one body. The undoped stacks' and crystalline oxides' values were calculated beforehand in the DFT code, with the same PAW files. A threshold shift is the vacuum step of a blank, which is the same stack with a layer of HfO₂, less this stack's.", "check_against_measurements": "This method missed its check: for six elements, differences between mean shifts were 0.32 V off, where 0.25 was allowed and predicting no change gives 0.44. That supports a large change's direction, and not its size. The other quantities are unchecked. Measured with Sc alone, in other stacks: −0.05 V for a whole film of its oxide, with fixed charge taken out (Adachi et al., ECS Transactions 11(4), 157, 2007). Measured with Y alone, in other stacks: −0.14 V for 0.1 nm of its oxide, and −0.22 V for 0.7 nm (Zheng et al., IEEE Transactions on Electron Devices, 2022).", "limits": "There is no silicon channel, gate metal or fixed charge, and the layer was put at the interface by hand. The potentials have no explicit long-range electrostatics. PET-MAD's energies favour large dipoles more than r²SCAN's do, so it probably exaggerates differences between layers. The slab's free faces can set its gap. The melt's height is fixed by an assumed volume for each oxide, which the added thickness mostly repeats.", "note": "This is one small glass. Its step scatters from glass to glass by 0.6 to 1.2 V, depending on the layer, so only the mean of many is a prediction. A state's shares are as the DFT code divides it among the atoms, and another division would give other shares.", "zero_of_the_shifts": "The blank only adds HfO₂ to HfO₂, which should shift nothing, yet its vacuum step lies 0.26 ± 0.05 V from that of the stack with no layer, for an unknown cause. So the zero of these shifts is unsure by about that much, and those from the blank were mostly more negative than the measured ones. This layer's mean shift is negative from the blank and positive from the stack with no layer, so the calculation doesn't show which way it moves a threshold.", "threshold_shift_of_all_cells_V": {"mean": -0.136, "standard_error": 0.066, "cells": 128, "mean_from_the_stack_with_no_layer": 0.129}, "r2SCAN": {"vacuum_step_hafnia_less_silica_eV": -2.816, "slab_gap_eV": 3.506, "highest_filled_state_shares": {"O": 0.96, "Si": 0.03, "Hf": 0.0, "Y": 0.01, "Sc": 0.0}, "lowest_empty_state_shares": {"O": 0.39, "Si": 0.0, "Hf": 0.61, "Y": 0.0, "Sc": 0.0}, "threshold_shift_V": 1.208, "largest_force_left_eV_per_angstrom": 0.093, "dopants": {"Sc": {"effective_coordination_number": 4.79, "oxygen_bond_angstrom": 2.074, "share_of_its_oxygens_on_Si": 0.48, "share_of_its_oxygens_on_Hf": 0.56}, "Y": {"effective_coordination_number": 4.09, "oxygen_bond_angstrom": 2.191, "share_of_its_oxygens_on_Si": 0.67, "share_of_its_oxygens_on_Hf": 0.56}}, "Si_O_Si_bridges": 40, "oxygens_on_one_Si": 16, "O_O_bonds": 0}, "structure_from_the_learned_potentials": {"cell_angstrom": [10.5, 10.5, 29.0], "elements": "O O O Si O Si O Si O O O Si Si O Si O Si O O Si O O O Si Si O O O Si Si O Si O Si O Si O Si O Si O O Si O Si O O O O Si O O O O O O O O O O Si O Si O Si O O O O O Si O Hf Hf O Hf O O O O O O Hf O Hf Hf O Hf O Hf O O O O O Hf Hf Hf O O Hf O Hf O O O O Hf Hf O O O Hf O O O Hf O O Hf O O O Hf O O O O O O Hf O Hf O O O Hf O O Hf O O Hf O Y Sc O O O O O Sc Sc O Sc O O O O Sc O Sc O Y", "tags": "11101001101000111110100100000011100101010110010010110101001111001000111022211212212212111122111211121212112121212212112221222121211121221212122111111111111111111111", "positions_angstrom": [[2.452, 5.678, 10.044], [8.546, 0.921, 15.888], [4.669, 0.39, 10.064], [3.048, 6.274, 8.65], [5.811, 5.882, 10.12], [3.704, 4.766, 6.185], [3.866, 1.414, 7.696], [3.544, 0.336, 11.253], [10.201, 8.017, 12.092], [5.513, 8.206, 5.57], [8.685, 3.245, 13.739], [8.765, 9.824, 6.503], [5.03, 0.634, 8.512], [2.208, 0.648, 5.747], [2.936, 8.434, 13.005], [6.342, 7.951, 12.667], [5.638, 7.241, 9.194], [8.146, 9.521, 11.442], [8.894, 1.799, 9.886], [8.962, 6.721, 6.694], [1.152, 5.424, 12.691], [8.94, 5.704, 7.974], [10.147, 10.12, 5.659], [2.47, 5.722, 11.67], [7.987, 1.631, 8.49], [7.657, 6.452, 5.724], [0.04, 3.918, 9.131], [5.44, 9.821, 7.621], [5.764, 9.775, 6.014], [8.961, 4.293, 8.771], [3.824, 9.629, 12.384], [7.171, 8.248, 11.347], [0.888, 1.498, 9.164], [3.611, 1.467, 6.095], [2.461, 5.691, 5.582], [7.186, 5.5, 10.905], [8.666, 0.412, 7.693], [0.344, 10.111, 13.946], [1.766, 6.825, 7.829], [1.07, 10.404, 9.293], [6.324, 6.992, 7.768], [8.039, 4.42, 10.093], [5.313, 0.726, 15.238], [6.371, 1.542, 8.563], [6.106, 6.777, 6.162], [10.298, 0.105, 12.508], [8.414, 3.063, 7.841], [5.112, 5.533, 5.759], [2.274, 10.251, 10.386], [1.471, 6.856, 6.22], [8.022, 6.87, 11.037], [10.319, 9.653, 9.986], [4.819, 0.511, 5.419], [2.61, 7.353, 11.874], [8.879, 8.308, 7.099], [6.932, 4.863, 12.409], [3.632, 4.993, 7.806], [3.628, 3.132, 5.773], [3.636, 4.739, 12.17], [0.341, 2.763, 11.526], [9.762, 9.434, 11.473], [6.244, 8.471, 10.026], [1.202, 9.896, 6.165], [1.726, 8.403, 5.686], [7.901, 4.649, 13.704], [1.096, 9.805, 7.77], [4.09, 7.516, 8.849], [7.354, 10.024, 5.686], [1.108, 7.178, 15.71], [3.509, 1.708, 12.112], [10.428, 2.494, 10.008], [10.402, 6.494, 5.952], [4.212, 9.381, 23.147], [9.469, 9.376, 23.16], [5.359, 0.628, 23.581], [2.92, 9.541, 19.333], [4.08, 3.7, 18.926], [0.433, 2.376, 21.763], [5.77, 1.946, 14.254], [5.684, 5.88, 21.762], [5.355, 4.131, 23.577], [4.966, 6.099, 19.052], [4.208, 5.877, 23.147], [8.215, 2.376, 21.576], [5.927, 4.273, 18.462], [1.55, 0.628, 22.045], [7.017, 4.162, 20.037], [0.717, 7.681, 17.624], [1.533, 2.377, 17.626], [8.728, 5.925, 19.481], [0.436, 9.378, 21.764], [8.21, 5.88, 21.576], [9.645, 8.939, 17.438], [1.748, 4.165, 19.923], [7.193, 9.428, 17.899], [1.545, 7.627, 22.041], [2.903, 5.893, 15.614], [2.589, 2.327, 19.375], [9.86, 7.62, 19.604], [2.919, 0.633, 23.52], [8.257, 9.539, 16.004], [0.112, 7.622, 23.575], [3.056, 5.682, 19.422], [5.354, 7.628, 23.578], [4.671, 6.773, 16.514], [7.234, 7.584, 19.787], [8.173, 0.628, 23.538], [6.013, 7.531, 17.945], [4.209, 2.377, 23.149], [1.714, 0.583, 19.995], [2.958, 5.874, 21.558], [1.202, 4.44, 15.477], [1.546, 4.126, 22.042], [2.964, 9.389, 21.56], [7.211, 2.826, 17.904], [5.69, 9.381, 21.768], [8.423, 2.321, 19.48], [3.804, 0.865, 18.646], [2.915, 4.129, 23.516], [9.467, 2.374, 23.159], [0.43, 5.875, 21.759], [7.345, 7.55, 16.107], [8.169, 7.629, 23.533], [6.8, 4.129, 22.058], [0.112, 4.125, 23.577], [8.996, 5.86, 14.068], [2.962, 2.376, 21.559], [5.868, 1.304, 16.656], [2.916, 7.63, 23.51], [9.428, 0.652, 19.288], [8.67, 9.299, 19.371], [9.565, 4.013, 19.247], [9.464, 5.874, 23.158], [6.89, 0.783, 19.944], [8.169, 4.127, 23.532], [8.219, 9.386, 21.577], [0.426, 4.144, 17.269], [0.116, 0.625, 23.58], [2.115, 7.586, 19.578], [6.804, 0.629, 22.062], [6.977, 4.691, 15.071], [5.689, 2.378, 21.769], [6.799, 7.629, 22.059], [2.125, 5.698, 17.628], [5.7, 7.672, 14.596], [4.334, 3.238, 13.221], [3.718, 0.486, 15.416], [7.298, 5.737, 17.927], [9.72, 9.122, 14.64], [4.752, 8.965, 18.697], [3.802, 4.359, 14.845], [5.746, 0.347, 18.389], [2.084, 0.688, 16.418], [9.917, 6.024, 17.614], [7.558, 2.544, 15.736], [1.575, 9.033, 13.7], [0.856, 0.887, 14.817], [1.898, 9.454, 17.581], [6.167, 9.795, 15.1], [8.419, 5.742, 16.155], [9.207, 3.797, 16.392], [0.16, 7.051, 13.646], [3.541, 7.507, 14.227], [0.371, 3.318, 13.518]]}, "structure_after_r2SCAN": {"cell_angstrom": [10.5, 10.5, 29.0], "elements": "O O O Si O Si O Si O O O Si Si O Si O Si O O Si O O O Si Si O O O Si Si O Si O Si O Si O Si O Si O O Si O Si O O O O Si O O O O O O O O O O Si O Si O Si O O O O O Si O Hf Hf O Hf O O O O O O Hf O Hf Hf O Hf O Hf O O O O O Hf Hf Hf O O Hf O Hf O O O O Hf Hf O O O Hf O O O Hf O O Hf O O O Hf O O O O O O Hf O Hf O O O Hf O O Hf O O Hf O Y Sc O O O O O Sc Sc O Sc O O O O Sc O Sc O Y", "tags": "11101001101000111110100100000011100101010110010010110101001111001000111022211212212212111122111211121212112121212212112221222121211121221212122111111111111111111111", "positions_angstrom": [[2.469, 5.614, 10.014], [8.716, 0.832, 15.634], [4.671, 0.387, 10.054], [3.048, 6.274, 8.65], [5.803, 5.93, 10.116], [3.704, 4.766, 6.185], [3.866, 1.414, 7.696], [3.546, 0.305, 11.221], [10.288, 7.993, 11.942], [5.513, 8.206, 5.57], [8.68, 3.155, 13.541], [8.765, 9.824, 6.503], [5.03, 0.634, 8.512], [2.208, 0.648, 5.747], [3.06, 8.381, 12.922], [6.331, 7.913, 12.507], [5.64, 7.274, 9.17], [8.192, 9.517, 11.461], [8.909, 1.797, 9.881], [8.962, 6.721, 6.694], [1.235, 5.341, 12.62], [8.94, 5.704, 7.974], [10.147, 10.12, 5.659], [2.542, 5.652, 11.621], [7.987, 1.631, 8.49], [7.657, 6.452, 5.724], [0.04, 3.918, 9.131], [5.44, 9.821, 7.621], [5.764, 9.775, 6.014], [8.961, 4.293, 8.771], [3.919, 9.582, 12.293], [7.217, 8.265, 11.244], [0.921, 1.507, 9.145], [3.611, 1.467, 6.095], [2.461, 5.691, 5.582], [7.191, 5.534, 10.849], [8.666, 0.412, 7.693], [0.476, 10.045, 13.837], [1.766, 6.825, 7.829], [1.08, 10.414, 9.27], [6.324, 6.992, 7.768], [8.024, 4.411, 10.086], [5.481, 0.621, 14.973], [6.371, 1.542, 8.563], [6.106, 6.777, 6.162], [10.394, 0.073, 12.435], [8.414, 3.063, 7.841], [5.112, 5.533, 5.759], [2.261, 10.221, 10.385], [1.471, 6.856, 6.22], [8.064, 6.884, 10.94], [10.291, 9.689, 9.912], [4.819, 0.511, 5.419], [2.655, 7.284, 11.837], [8.879, 8.308, 7.099], [6.924, 4.912, 12.362], [3.632, 4.993, 7.806], [3.628, 3.132, 5.773], [3.733, 4.712, 12.133], [0.383, 2.736, 11.491], [9.806, 9.426, 11.405], [6.302, 8.522, 9.932], [1.202, 9.896, 6.165], [1.726, 8.403, 5.686], [7.96, 4.588, 13.567], [1.096, 9.805, 7.77], [4.09, 7.516, 8.849], [7.354, 10.024, 5.686], [1.22, 7.059, 15.497], [3.505, 1.664, 12.101], [10.443, 2.486, 9.978], [10.402, 6.494, 5.952], [4.454, 9.295, 22.886], [9.711, 9.29, 22.898], [5.601, 0.542, 23.32], [3.126, 9.442, 19.076], [4.297, 3.624, 18.661], [0.675, 2.29, 21.502], [5.927, 1.836, 13.984], [5.926, 5.794, 21.501], [5.597, 4.044, 23.316], [5.199, 6.006, 18.86], [4.45, 5.791, 22.886], [8.457, 2.29, 21.316], [6.14, 4.198, 18.173], [1.792, 0.542, 21.784], [7.202, 4.045, 19.772], [0.896, 7.605, 17.392], [1.72, 2.294, 17.418], [8.947, 5.842, 19.239], [0.678, 9.291, 21.503], [8.452, 5.793, 21.315], [9.812, 8.843, 17.216], [1.972, 4.08, 19.667], [7.376, 9.365, 17.674], [1.787, 7.54, 21.78], [3.082, 5.78, 15.413], [2.818, 2.247, 19.11], [10.068, 7.54, 19.379], [3.161, 0.546, 23.259], [8.394, 9.46, 15.78], [0.354, 7.536, 23.314], [3.283, 5.598, 19.17], [5.596, 7.542, 23.317], [4.848, 6.672, 16.368], [7.448, 7.51, 19.559], [8.415, 0.542, 23.277], [6.212, 7.449, 17.742], [4.451, 2.291, 22.888], [1.953, 0.5, 19.746], [3.2, 5.788, 21.297], [1.459, 4.323, 15.301], [1.788, 4.04, 21.781], [3.206, 9.302, 21.299], [7.415, 2.74, 17.631], [5.932, 9.295, 21.507], [8.61, 2.241, 19.212], [3.958, 0.767, 18.286], [3.157, 4.043, 23.255], [9.709, 2.287, 22.898], [0.672, 5.789, 21.498], [7.522, 7.458, 15.916], [8.412, 7.542, 23.272], [7.042, 4.042, 21.798], [0.354, 4.039, 23.316], [9.12, 5.745, 13.884], [3.204, 2.289, 21.298], [6.036, 1.233, 16.383], [3.158, 7.544, 23.249], [9.623, 0.576, 19.031], [8.873, 9.222, 19.114], [9.77, 3.916, 19.017], [9.706, 5.788, 22.897], [7.082, 0.716, 19.687], [8.411, 4.041, 23.272], [8.461, 9.299, 21.316], [0.638, 4.054, 17.068], [0.358, 0.539, 23.319], [2.328, 7.5, 19.374], [7.046, 0.543, 21.801], [7.124, 4.616, 14.989], [5.931, 2.292, 21.508], [7.041, 7.543, 21.798], [2.31, 5.64, 17.412], [5.854, 7.526, 14.438], [4.46, 3.157, 13.088], [3.894, 0.367, 15.157], [7.52, 5.663, 17.715], [9.864, 9.004, 14.475], [4.964, 8.901, 18.484], [4.075, 4.251, 14.775], [5.935, 0.284, 18.117], [2.315, 0.604, 16.24], [10.115, 5.922, 17.41], [7.706, 2.443, 15.48], [1.704, 8.981, 13.603], [0.993, 0.794, 14.735], [2.098, 9.333, 17.344], [6.337, 9.687, 14.893], [8.638, 5.666, 15.96], [9.465, 3.693, 16.116], [0.292, 7.011, 13.464], [3.686, 7.448, 14.126], [0.399, 3.278, 13.46]]}, "run_times": ["melt and quench of 2 cells with the learned potential PET-MAD, 64 runs (164 atoms): 3,015 to 5,520 s each on 4 vCPUs (AMD EPYC, Intel Xeon).", "r²SCAN relaxation, 128 runs (164 atoms): 101 to 997 s each on 16 vCPUs (AMD EPYC, Intel Xeon).", "HSE06 single point, 4 runs (164 atoms): 421 to 898 s each on 16 vCPUs (AMD EPYC, Intel Xeon)."]}